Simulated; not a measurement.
{"formula": "PtO2", "space_group": "Pnnm", "property": "band gap", "method": {"name": "HSE06, without phonons or spin–orbit coupling, but for the values that name the coupling", "program": "dft", "known_error": "We have no test on such crystals, and in our tests on nine compounds of Pd, Pt or Ir without moments, none an oxide, fluoride or chloride, HSE06 missed the measured gap by 0.3 eV on average, either way."}, "notes": ["HSE06's band edges were sought on its k-mesh, at points where the ground state's bands lie at or near their edges, and where its own levels pointed to a narrower gap. So a place that symmetry doesn't fix is usually taken from those bands, and is only rough.", "The change that spin–orbit coupling makes to the gap is from HSE06 made self-consistent with it.", "Coordinates of k are in the reciprocal axes of the conventional cell.", "The remaining notes are on the crystal's structure and ground state.", "The measured crystal that matches it was made under high pressure, and may be only metastable at normal pressure."], "structure": {"cell": {"a": 4.53, "b": 4.51, "c": 3.147}, "sites": [["Pt", "2a", 0, 0, 0], ["O", "4g", 0.2621, 0.3578, 0]], "relaxed_in": "r²SCAN", "starting_structure": "a measured one from the Crystallography Open Database"}, "values": {"band_gap_eV": 2.04, "gap_type": "indirect", "valence_top_at": "near k = (0, 0.21, 0)", "conduction_bottom_at": "near k = (0.45, 0.08, 0.45)", "least_direct_gap_eV": 2.18, "least_direct_gap_at": "near k = (0.01, 0.16, 0.01)", "band_gap_with_spin_orbit_eV": 2.05, "least_direct_gap_with_spin_orbit_eV": 2.17}, "measured": ["Measured on PtO2 (P-3m1): band gap 1.3 eV (film, optical).", "Measured on PtO2 (P-3m1): band gap 1.8 eV (nanostructure, quoted from Jin et al.)."], "ground_state": {"method": "r²SCAN", "program": "dft", "energy_above_hull_meV_per_atom": 0, "band_gap_eV": 0.83, "band_gap_with_spin_orbit_eV": 0.82, "magnetic_order": "none"}, "run_times": {"this_property": ["HSE06 single point with band energies, 2 runs (6 atoms): 11 s (54 k-points, bands at 5 k-points) and 1.8 min (250 k-points, bands at 10 k-points) on 16 vCPUs (Intel Xeon).", "HSE06+SOC single point with band energies (6 atoms, 54 k-points, bands at 5 k-points): 39 s on 16 vCPUs (AMD EPYC).", "Together these used 42 vCPU-minutes."]}}